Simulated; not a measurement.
{"formula": "Ba8GeN2", "space_group": "C2/m", "property": "plasma frequency and Fermi velocity", "method": {"name": "r²SCAN+rVV10", "program": "The DFT code and BoltzTraP2 26.3.1", "known_error": "In our tests on 28 metals, its plasma frequencies missed the measured ones by 13% in the median and were mostly too high, most of all in the magnets Fe and FeSn, at 1.7 and 2.6 times the measured."}, "notes": ["BoltzTraP2 interpolated the bands from 306 irreducible k-points. The sums over the Fermi surface are at 300 K, without spin–orbit coupling. The plasma frequency is Drude's, unscreened. All electrons are taken to have one mean free path λ, which isn't calculated. Correlations that make electrons heavier are left out.", "These are the figures of the magnetic order that is given, and can change much with that order.", "The remaining notes are on the crystal's structure and ground state.", "r²SCAN+rVV10 can give a metal moments that are too large, or that the real one lacks, and can choose the wrong order."], "caution": "The crystal's structure or ground state is in some doubt; see the notes after the results.", "structure": {"cell": {"a": 16.901, "b": 9.545, "c": 7.178, "beta": 94.68}, "sites": [["Ba", "4i", 0.1692, 0, 0.2724], ["Ba", "4i", 0.311, 0, 0.7486], ["Ba", "8j", 0.0999, 0.2076, 0.7426], ["Ge", "2a", 0, 0, 0], ["N", "4i", 0.1736, 0, 0.6243]], "relaxed_in": "r²SCAN+rVV10", "starting_structure": "a calculated one from the Alexandria database"}, "values": {"plasma_frequency_eV": 1.22, "rms_fermi_velocity_1e5_m_per_s": 2.66, "resistivity_times_mean_free_path_1e-16_ohm_m2": 95.0, "lowest_plasma_frequency_eV": 1.02, "highest_plasma_frequency_eV": 1.51, "resistivity_times_mean_free_path_along_best_axis_1e-16_ohm_m2": 64.9, "resistivity_times_mean_free_path_along_worst_axis_1e-16_ohm_m2": 130, "spin_polarisation_of_current_percent": -31}, "ground_state": {"method": "r²SCAN+rVV10", "program": "dft", "energy_above_hull_meV_per_atom": 106, "magnetic_order": "ferromagnetic", "kind_of_order_is_decided_in_this_method": false}, "notes_on_the_results": {"notes": ["The plasma frequency is 1.51 eV at 13° from c, 1.07 along b and 1.02 at 13° from the normal to the bc plane, with a root mean square of 1.22.", "The resistivity times λ is 64.9 × 10⁻¹⁶ Ω m² at 10° from c, 118 along b and 130 at 10° from the normal to the bc plane, with a harmonic mean of 95.0.", "The mean plasma frequency is 0.72 eV for the majority spin and 0.99 eV for the minority spin, which add in squares. In these sums the two spins have 0.09 and 0.33 states per eV and atom, with root-mean-square velocities of 3.41 and 2.42 × 10⁵ m/s. With one relaxation time, the current's spin polarisation is 31%, in favour of the minority spin.", "The remaining notes are on the crystal's structure and ground state.", "The magnetic order is undecided, since no order with opposed spins was tried."]}, "run_times": {"this_property": ["r²SCAN+rVV10 single point with band energies, 5 runs (11 atoms, 189 k-points, spin-polarised): from 69 s (bands at 46 k-points) to 2.1 min (bands at 320 k-points) on 16 vCPUs (AMD EPYC), summing to 7.7 min.", "BoltzTraP2, band interpolation and Boltzmann transport, 3 runs (11 atoms, 11 bands): from 3 s (46 irreducible k-points) to 5 s (306 irreducible k-points) on 4 vCPUs (AMD EPYC), summing to 12 s.", "Together these used 2.1 vCPU-hours."]}}